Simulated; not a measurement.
{"formula": "C16H20MnN6O8", "space_group": "P-1", "property": "orbital make-up of the electronic states", "method": {"name": "r²SCAN+rVV10, with Löwdin's projections of the states", "program": "our DFT code", "known_error": "In our tests on 61 crystals, our DFT code and VASP agreed within 0.05 eV on a centre and 1 point on a share nine times in ten, but another choice of orbitals often changes a share by 10 to 60% of itself, and typically moves a centre by 0.1 eV, or by 0.3 for an early metal's d and 0.7 for a metal's p."}, "notes": ["Our DFT code projects the states on free atoms' orbitals, made orthogonal by Löwdin's method, and our own script averages over energy, so counts and shares are approximate.", "A shell's centre is the mean energy of the middle 80% of its filled states, over all its element's atoms, and its marks are the means around their 10% and 90% points. Its count includes its share of the bonds, so a formally empty shell has one too.", "Energies are from the valence-band top, and states are counted down to −12 eV. A shell may have gaps between its marks, so its centre is a mean and needn't be a level. Weight in a distant band can pull a mark far out, and the centre too.", "The shares of the highest filled and the lowest empty state are means over any states that are degenerate with them. Those within 0.3 eV can differ, since a flatter band nearby can outweigh that state.", "The rest of the states lies in shells that aren't named, such as most elements' outer s, or in no orbital, as between the atoms. Most metals' empty p shells aren't projected on, so their neighbours' counts and shares take in part of that weight.", "The remaining notes are on the crystal's structure and ground state.", "Without a U, the gap in r²SCAN+rVV10 of a compound with moments on an open d shell can be several times too narrow.", "r²SCAN+rVV10 can choose the wrong magnetic order, or give one to a crystal that really has none."], "caution": "Some of these results are doubtful; see the notes after them.", "values": {"filled_shells": {"Mn 3d": {"electrons_per_atom": 5.2, "centre_eV": -1.84, "lower_mark_eV": -4.7, "upper_mark_eV": -0.1}, "C 2p": {"electrons_per_atom": 2.4, "centre_eV": -6.42, "lower_mark_eV": -10.1, "upper_mark_eV": -3.0}, "O 2p": {"electrons_per_atom": 4.9, "centre_eV": -5.2, "lower_mark_eV": -9.1, "upper_mark_eV": -2.4}, "N 2p": {"electrons_per_atom": 3.3, "centre_eV": -5.67, "lower_mark_eV": -10.3, "upper_mark_eV": -1.8}, "H 1s": {"electrons_per_atom": 0.5, "centre_eV": -7.28, "lower_mark_eV": -10.1, "upper_mark_eV": -4.8}}, "shares_within_0.3_eV_of_the_valence_band_top_percent": {"Mn 3d": 64, "O 2p": 20, "N 2p": 8, "C 2p": 2, "the rest": 6}, "shares_within_0.3_eV_of_the_conduction_band_bottom_percent": {"C 2p": 64, "N 2p": 24, "O 2p": 4, "H 1s": 2, "Mn 3d": 1, "the rest": 4}, "shares_of_the_highest_filled_state_percent": {"Mn 3d": 63, "O 2p": 21, "N 2p": 7, "C 2p": 3, "the rest": 6}, "shares_of_the_lowest_empty_state_percent": {"C 2p": 61, "N 2p": 26, "Mn 3d": 4, "O 2p": 4, "H 1s": 1, "the rest": 4}, "other_spins_edge_below_the_valence_band_top_eV": 1.07, "other_spins_edge_above_the_conduction_band_bottom_eV": 0.02, "top_and_bottom_have_opposite_spins": true}, "structure": {"cell": {"a": 7.42, "b": 7.49, "c": 8.773, "alpha": 84.75, "beta": 72.37, "gamma": 69.05}, "sites": [["Mn", "1a", 0, 0, 0], ["C", "2i", 0.0583, 0.2444, 0.4384], ["C", "2i", 0.109, 0.6522, 0.4438], ["C", "2i", 0.1371, 0.7105, 0.2842], ["C", "2i", 0.1518, 0.0234, 0.6408], ["C", "2i", 0.1932, 0.0773, 0.481], ["C", "2i", 0.2801, 0.8415, 0.6867], ["C", "2i", 0.3109, 0.5935, 0.155], ["C", "2i", 0.3698, 0.954, 0.3663], ["O", "2i", 0.1774, 0.4522, 0.7981], ["O", "2i", 0.2245, 0.1343, 0.0013], ["O", "2i", 0.2313, 0.7881, 0.8331], ["O", "2i", 0.4224, 0.9915, 0.2197], ["N", "2i", 0.0085, 0.871, 0.2435], ["N", "2i", 0.4393, 0.7311, 0.5794], ["N", "2i", 0.477, 0.7929, 0.4257], ["H", "2i", 0.0836, 0.291, 0.3154], ["H", "2i", 0.1687, 0.3756, 0.8939], ["H", "2i", 0.2009, 0.5657, 0.823], ["H", "2i", 0.2217, 0.5252, 0.471], ["H", "2i", 0.2746, 0.0989, 0.0959], ["H", "2i", 0.2583, 0.5124, 0.0911], ["H", "2i", 0.3747, 0.6842, 0.0675], ["H", "2i", 0.3505, 0.0882, 0.9115], ["H", "2i", 0.3983, 0.3018, 0.6535], ["H", "2i", 0.426, 0.4915, 0.2035]], "relaxed_in": "r²SCAN+rVV10", "starting_structure": "a measured one from the Crystallography Open Database"}, "ground_state": {"method": "r²SCAN+rVV10", "program": "our DFT code", "energy_above_hull_meV_per_atom": 173, "magnetic_order": "ferromagnetic", "kind_of_order_is_decided_in_this_method": false}, "notes_on_the_results": {"notes": ["What a shell has below the lowest energy that is counted, as in the 2s bands of N, O and F, is left out, so its count can be short. That limit may run through a band here, so the marks and centres of C 2p, N 2p and H 1s may depend on it.", "The remaining notes are on the crystal's structure and ground state.", "Its volume ends 7% smaller than in the measured structure from which it began. The calculation leaves out thermal and zero-point expansion.", "The magnetic order is undecided, since the lowest states are too close to rank with confidence. The spins lie 7.4 Å or more apart and hardly couple, so they would be paramagnetic at all but the lowest temperatures."]}, "run_times": {"this_property": ["Our DFT code, r²SCAN+rVV10 single point with density of states (51 atoms, 48 k-points, 504-point k-mesh for the density of states, spin-polarised): 5.5 min on 16 vCPUs (AMD EPYC)."]}}